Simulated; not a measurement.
{"formula": "TiIr5Ga4", "space_group": "P4/mmm", "property": "Bader charges", "method": {"name": "r²SCAN, with Bader's analysis of the density", "program": "our DFT code", "known_error": "In our tests on over 100 crystals, our DFT code's and VASP's mean charges of an element differed by 0.01 e in the median, and by about 0.3 e at most, in perchlorates, where our DFT code's match a calculation with all the electrons."}, "notes": ["Sites are numbered by element in the order of the structure's list, and are given only where an element's atoms differ by 0.05 e or more.", "A Bader charge is not an oxidation state: in a salt it's usually smaller, and in an alloy it also counts how the atoms share the space.", "Our own script averages the atoms' charges, and gives any maximum of the density on a bond between two like atoms of a non-metal or metalloid to those atoms.", "Electrons between the atoms, as in an electride, count as an atom's unless the density has a maximum there.", "The values leave out spin–orbit coupling."], "caution": "The crystal's structure or ground state is in some doubt; see the notes after the results.", "structure": {"cell": {"a": 3.089, "c": 14.797}, "sites": [["Ti", "1a", 0, 0, 0], ["Ir", "1d", 0.5, 0.5, 0.5], ["Ir", "2h", 0.5, 0.5, 0.1002], ["Ir", "2h", 0.5, 0.5, 0.3002], ["Ga", "2g", 0, 0, 0.202], ["Ga", "2g", 0, 0, 0.4002]], "relaxed_in": "r²SCAN", "starting_structure": "a calculated one from the Alexandria database"}, "values": {"mean_charges_e": {"Ti": 1.6, "Ir": -0.99, "Ga": 0.84}, "charges_of_unlike_sites_e": {"Ir1": -0.87, "Ir2": -1.15, "Ir3": -0.89, "Ga1": 0.81, "Ga2": 0.87}, "mean_basin_volumes_Å3": {"Ti": 8.3, "Ir": 18.5, "Ga": 10.1}}, "ground_state": {"method": "r²SCAN", "program": "our DFT code", "energy_above_hull_meV_per_atom": 94, "magnetic_order": "antiferromagnetic", "kind_of_order_is_decided_in_this_method": false}, "notes_on_the_results": {"notes": ["The remaining notes are on the crystal's structure and ground state.", "The magnetic order is undecided, since the lowest states are too close to rank with confidence. DFT often gives a metal weak moments that the real one lacks, so this one's may not be real.", "Spin–orbit coupling takes the ground state's largest spin moment from 0.18 to 0.09 μB."]}, "run_times": {"this_property": ["Our DFT code, r²SCAN single point with Bader charges (20 atoms, 338 k-points, spin-polarised): 50 s on 16 vCPUs (Intel Xeon)."]}}